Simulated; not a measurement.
{"formula": "SiO2", "space_group": "Fd-3m", "property": "refractive index and optical absorption", "method": {"name": "r²SCAN by independent particles, moved to HSE06's gap, without excitons, local fields, phonons or spin–orbit coupling", "program": "dft", "known_error": "In our tests on 54 crystals with direct gaps over 1.2 eV, it missed the refractive index measured below the gap by 3% on average, while Abbe numbers were about a quarter too high, and absorption near the edge was often only half the measured."}, "notes": ["The onsets share the error of HSE06's gap. In our tests on 19 crystals other than halides to which it gave over 6 eV, HSE06 missed the measured gap, mostly an edge of absorption, by 0.65 eV on average, and was usually too narrow.", "The remaining notes are on the crystal's structure and ground state.", "The gap in r²SCAN is typically 20 to 30% too narrow, by our tests."], "caution": "The crystal's structure or ground state is in some doubt; see the notes after the results.", "structure": {"origin_choice": 2, "cell": {"a": 7.401}, "sites": [["Si", "8a", 0.125, 0.125, 0.125], ["O", "16c", 0, 0, 0]], "relaxed_in": "r²SCAN", "starting_structure": "a calculated one from the Materials Project"}, "values": {"refractive_index_at_long_wavelengths": 1.4, "electronic_permittivity": 1.97, "refractive_index_at_589_nm": 1.41, "abbe_number": 88, "onset_of_direct_absorption_at_1_per_μm_eV": 9.12, "onset_above_band_gap_eV": 1.95, "onset_of_direct_absorption_at_10_per_μm_eV": 9.55, "direct_absorption_at_589_nm_per_μm": 0, "efficiency_of_an_ideal_solar_cell_0.5_μm_thick_by_direct_absorption_percent": 0.0}, "measured": ["Measured on SiO2 (phase not stated): electronic permittivity 2.3 (from n squared).", "Measured on SiO2 (amorphous): electronic permittivity 2.13 (293 K, square of refractive index).", "Measured on SiO2 (amorphous): electronic permittivity 2.15 (high-frequency dielectric constant).", "Measured: refractive index 1.479 (high cristobalite (cubic), at 589 nm).", "Measured: refractive index 1.393 (dodecasil 3C, at 589 nm, mean index, guest-free microporous framework).", "Measured: refractive index 1.466 (β-cristobalite, at 589 nm)."], "ground_state": {"method": "r²SCAN", "program": "dft", "energy_above_hull_meV_per_atom": 25, "magnetic_order": "none"}, "notes_on_the_results": {"notes": ["Every transition is moved up by 1.11 eV, which makes the least direct gap 7.17 eV, as in HSE06. That is also its band gap, to within 0.02 eV.", "The transition across r²SCAN's least direct gap, at Γ, is forbidden or nearly so: its Kane energy 2|p|²/m is under 0.01 eV. The first transition at that point whose mean Kane energy is 1 eV or more lies 2.08 eV higher.", "Direct absorption that is under 1 per μm, but can still matter in a thick piece, begins at the least direct gap of 7.17 eV.", "Up to 14 eV, the mean ε₂, smoothed, has peaks of 2.3 at 11.3 eV, 2.2 at 12.5 eV and 2.4 at 13.1 eV.", "The remaining notes are on the crystal's structure and ground state.", "The crystal lies 25 meV per atom above another structure of this formula, a measured one (COD 9005017) in space group P3_221."]}, "run_times": {"this_property": ["HSE06 single point (6 atoms, 4×4×4 k-mesh): 5 s on 16 vCPUs (AMD EPYC).", "r²SCAN single point with independent-particle optics, 2 runs (6 atoms, 6×6×6 k-mesh): 3 s (1 k-point for the optics, 15 empty bands) and 8 s (23 empty bands) on 4 vCPUs (AMD EPYC).", "Together these used 2.1 vCPU-minutes."]}}